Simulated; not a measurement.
{"material": "amorphous Dy₀.₉Si₀.₁O₁.₃₃N₀.₁₅ on 4H-SiC", "family": "amorphous insulators on GaN and silicon carbide", "design": {"channel": "4H-SiC", "host": "Dy", "guest": "Si", "share": 0.1, "nitrogen": 0.1}, "what": "one periodic stack of amorphous Dy₀.₉Si₀.₁O₁.₃₃N₀.₁₅ and 4H-SiC(0001), with two interfaces", "formula": "Dy35C120H24N7O62Si124", "method": "Quenched from the melt with the learned potential PET-MAD, and partly relaxed in r²SCAN (our DFT code) with the channel's inner planes held. The barriers use this stack's line-up, HSE06 edges for the channel, and dielectric-dependent PBE0 edges for the vibrating glass. The channel is two mirrored halves, whose backs are capped with hydrogen and face each other across a gap.", "check_against_measurements": {"summary": "Barriers for holes were compared with 18 photoemission values from three groups, mostly of simple oxides on GaN. A change of insulator within one group's values was 0.63 eV off, against 1.03 eV for predicting no change, but among the metal oxides alone it was hardly better than predicting no change. Barriers for electrons failed the same check (1.6 eV off, no better than no change), and oxynitrides, the interface's own dipole and the other properties are unchecked.", "properties": {"barrier for holes": {"bar": "missed, with an error in a change of 0.63 eV, where 0.5 was allowed and predicting no change gives 1.03", "least_change_taken_as_resolved": "0.65 eV"}}, "failed": {"barrier for electrons": "an error in a change of 1.63 eV, against a bar of 0.50 and 1.60 for predicting no change"}}, "known_limit": "Against 12 measured cases on GaN and SiC, ten of this method's conduction edges were within about 0.8 eV, as often high as low. MgO's was about 3 eV too low, and that of an oxide of Al and Ti 1.5 eV too high. So a change in the barrier for electrons between insulators was no better than predicting none. Where our DFT code holds a lanthanide's 4f shell in the core, it uses pslibrary's PAW files with an added f projector. That projector was set by agreement with VASP, so a repeat in VASP isn't wholly independent.", "caveats": ["The learned potential treated Dy as Y. DFT has Dy with its 4f shell in the core, so the edges leave out any 4f levels.", "By our own rule, a cell is partly crystallised if its cations' strongest Bragg peak is over half a perfect crystal's. Glassy ones have 0.15 to 0.4 of it, and some lie between.", "The hybrid's gaps of these glasses can miss those of real films by about 2 eV either way. Silica's is 9.9 eV against a measured 8.9 (Afanas'ev and Stesmans, 2000), and MgO's barriers on GaN are 2.3 eV for holes and 0.1 for electrons, against a measured 1.2 and 2.8 (Supardan and colleagues, 2019)."], "quench_ps": 13.8, "partly_crystallised": false, "strongest_bragg_peak_of_the_cations": 0.384, "barriers_ev": {"electrons": 0.649, "holes": 0.951}, "r2scan_gap_at_one_k_point_ev": 1.276, "largest_force_left_ev_angstrom": 0.087, "structure_from_learned_potential": {"lattice_angstrom": [[9.228, 5.328, 0.0], [-9.228, 5.328, 0.0], [0.0, 0.0, 45.738]], "sites_fractional": [["Si", 0.9997, 0.5007, 0.5992], ["Si", 0.1667, 0.8334, 0.6], ["Si", 0.9965, 0.9993, 0.5984], ["Si", 0.1594, 0.3285, 0.6018], ["Si", 0.3354, 0.6677, 0.6028], ["Si", 0.3312, 0.1591, 0.599], ["Si", 0.4944, 0.4933, 0.6002], ["Si", 0.6684, 0.8383, 0.6008], ["Si", 0.5008, 0.9989, 0.5988], ["Si", 0.6596, 0.3279, 0.5933], ["Si", 0.828, 0.6661, 0.6024], ["Si", 0.8302, 0.1749, 0.599], ["C", 0.1669, 0.6672, 0.5865], ["C", 0.3321, 0.9962, 0.5849], ["C", 0.1663, 0.1651, 0.5858], ["C", 0.3296, 0.497, 0.5869], ["C", 0.4999, 0.8325, 0.5859], ["C", 0.4933, 0.3293, 0.5845], ["C", 0.6628, 0.6651, 0.5869], ["C", 0.8323, 0.0049, 0.5855], ["C", 0.6627, 0.1639, 0.5833], ["C", 0.8307, 0.4996, 0.5858], ["C", 0.9972, 0.8304, 0.5862], ["C", 0.9992, 0.3357, 0.585], ["Si", 0.1673, 0.6668, 0.5449], ["Si", 0.3326, 0.9988, 0.5441], ["Si", 0.1668, 0.1668, 0.5446], ["Si", 0.3325, 0.4998, 0.5454], ["Si", 0.4997, 0.8324, 0.5448], ["Si", 0.4984, 0.3328, 0.5434], ["Si", 0.6658, 0.6667, 0.5452], ["Si", 0.8329, 0.0009, 0.5445], ["Si", 0.6662, 0.1658, 0.543], ["Si", 0.8331, 0.5003, 0.5442], ["Si", 0.9992, 0.8323, 0.5448], ["Si", 0.0006, 0.334, 0.5443], ["C", 0.1667, 0.5, 0.5305], ["C", 0.3333, 0.8333, 0.5305], ["C", 0.1667, 1.0, 0.5305], ["C", 0.3333, 0.3333, 0.5305], ["C", 0.5, 0.6667, 0.5305], ["C", 0.5, 0.1667, 0.5305], ["C", 0.6667, 0.5, 0.5305], ["C", 0.8333, 0.8333, 0.5305], ["C", 0.6667, 1.0, 0.5305], ["C", 0.8333, 0.3333, 0.5305], ["C", 0.0, 0.6667, 0.5305], ["C", 0.0, 0.1667, 0.5305], ["Si", 0.1667, 0.5, 0.4891], ["Si", 0.3333, 0.8333, 0.4891], ["Si", 0.1667, 1.0, 0.4891], ["Si", 0.3333, 0.3333, 0.4891], ["Si", 0.5, 0.6667, 0.4891], ["Si", 0.5, 0.1667, 0.4891], ["Si", 0.6667, 0.5, 0.4891], ["Si", 0.8333, 0.8333, 0.4891], ["Si", 0.6667, 1.0, 0.4891], ["Si", 0.8333, 0.3333, 0.4891], ["Si", 0.0, 0.6667, 0.4891], ["Si", 0.0, 0.1667, 0.4891], ["C", 0.1667, 0.6667, 0.4753], ["C", 0.3333, 0.0, 0.4753], ["C", 0.1667, 0.1667, 0.4753], ["C", 0.3333, 0.5, 0.4753], ["C", 0.5, 0.8333, 0.4753], ["C", 0.5, 0.3333, 0.4753], ["C", 0.6667, 0.6667, 0.4753], ["C", 0.8333, 0.0, 0.4753], ["C", 0.6667, 0.1667, 0.4753], ["C", 0.8333, 0.5, 0.4753], ["C", 0.0, 0.8333, 0.4753], ["C", 0.0, 0.3333, 0.4753], ["Si", 0.1667, 0.6667, 0.434], ["Si", 0.3333, 0.0, 0.434], ["Si", 0.1667, 0.1667, 0.434], ["Si", 0.3333, 0.5, 0.434], ["Si", 0.5, 0.8333, 0.434], ["Si", 0.5, 0.3333, 0.434], ["Si", 0.6667, 0.6667, 0.434], ["Si", 0.8333, 0.0, 0.434], ["Si", 0.6667, 0.1667, 0.434], ["Si", 0.8333, 0.5, 0.434], ["Si", 0.0, 0.8333, 0.434], ["Si", 0.0, 0.3333, 0.434], ["C", 1.0, 0.5, 0.4204], ["C", 0.1667, 0.8333, 0.4204], ["C", 0.0, 0.0, 0.4204], ["C", 0.1667, 0.3333, 0.4204], ["C", 0.3333, 0.6667, 0.4204], ["C", 0.3333, 0.1667, 0.4204], ["C", 0.5, 0.5, 0.4204], ["C", 0.6667, 0.8333, 0.4204], ["C", 0.5, 1.0, 0.4204], ["C", 0.6667, 0.3333, 0.4204], ["C", 0.8333, 0.6667, 0.4204], ["C", 0.8333, 0.1667, 0.4204], ["Si", 1.0, 0.5, 0.379], ["Si", 0.1667, 0.8333, 0.379], ["Si", 0.0, 0.0, 0.379], ["Si", 0.1667, 0.3333, 0.379], ["Si", 0.3333, 0.6667, 0.379], ["Si", 0.3333, 0.1667, 0.379], ["Si", 0.5, 0.5, 0.379], ["Si", 0.6667, 0.8333, 0.379], ["Si", 0.5, 1.0, 0.379], ["Si", 0.6667, 0.3333, 0.379], ["Si", 0.8333, 0.6667, 0.379], ["Si", 0.8333, 0.1667, 0.379], ["C", 0.1667, 0.6667, 0.3652], ["C", 0.3333, 0.0, 0.3652], ["C", 0.1667, 0.1667, 0.3652], ["C", 0.3333, 0.5, 0.3652], ["C", 0.5, 0.8333, 0.3652], ["C", 0.5, 0.3333, 0.3652], ["C", 0.6667, 0.6667, 0.3652], ["C", 0.8333, 0.0, 0.3652], ["C", 0.6667, 0.1667, 0.3652], ["C", 0.8333, 0.5, 0.3652], ["C", 0.0, 0.8333, 0.3652], ["C", 0.0, 0.3333, 0.3652], ["H", 0.1667, 0.6667, 0.3418], ["H", 0.3333, 0.0, 0.3418], ["H", 0.1667, 0.1667, 0.3418], ["H", 0.3333, 0.5, 0.3418], ["H", 0.5, 0.8333, 0.3418], ["H", 0.5, 0.3333, 0.3418], ["H", 0.6667, 0.6667, 0.3418], ["H", 0.8333, 0.0, 0.3418], ["H", 0.6667, 0.1667, 0.3418], ["H", 0.8333, 0.5, 0.3418], ["H", 0.0, 0.8333, 0.3418], ["H", 0.0, 0.3333, 0.3418], ["Si", 0.0037, 0.5047, 0.9984], ["Si", 0.175, 0.8341, 0.9987], ["Si", 0.004, 0.0025, 0.9977], ["Si", 0.1724, 0.3411, 0.0015], ["Si", 0.3367, 0.67, 0.0041], ["Si", 0.3395, 0.1718, 0.0002], ["Si", 0.5037, 0.5034, 0.9997], ["Si", 0.6713, 0.8358, 0.9979], ["Si", 0.5044, 0.0034, 0.0022], ["Si", 0.6699, 0.3365, 0.9982], ["Si", 0.8384, 0.6699, 0.9984], ["Si", 0.8412, 0.1697, 0.9996], ["C", 0.1689, 0.6687, 0.0146], ["C", 0.3371, 0.003, 0.014], ["C", 0.1696, 0.1704, 0.013], ["C", 0.3382, 0.5034, 0.0158], ["C", 0.5059, 0.8374, 0.0142], ["C", 0.5057, 0.3373, 0.0136], ["C", 0.6711, 0.6699, 0.0131], ["C", 0.8376, 0.0014, 0.013], ["C", 0.6727, 0.1711, 0.013], ["C", 0.8354, 0.5015, 0.0128], ["C", 0.0067, 0.8368, 0.0124], ["C", 0.0042, 0.3378, 0.0138], ["Si", 0.1659, 0.6668, 0.0553], ["Si", 0.3337, 0.0002, 0.0551], ["Si", 0.1666, 0.1669, 0.0546], ["Si", 0.3341, 0.5, 0.056], ["Si", 0.5016, 0.8345, 0.0555], ["Si", 0.5016, 0.3345, 0.0548], ["Si", 0.6678, 0.6674, 0.0544], ["Si", 0.8343, 0.9998, 0.0544], ["Si", 0.6675, 0.1675, 0.0548], ["Si", 0.8333, 0.5002, 0.0543], ["Si", 0.001, 0.834, 0.0541], ["Si", 0.0006, 0.3342, 0.0549], ["C", 0.1667, 0.5, 0.0687], ["C", 0.3333, 0.8333, 0.0687], ["C", 0.1667, 1.0, 0.0687], ["C", 0.3333, 0.3333, 0.0687], ["C", 0.5, 0.6667, 0.0687], ["C", 0.5, 0.1667, 0.0687], ["C", 0.6667, 0.5, 0.0687], ["C", 0.8333, 0.8333, 0.0687], ["C", 0.6667, 1.0, 0.0687], ["C", 0.8333, 0.3333, 0.0687], ["C", 0.0, 0.6667, 0.0687], ["C", 0.0, 0.1667, 0.0687], ["Si", 0.1667, 0.5, 0.1101], ["Si", 0.3333, 0.8333, 0.1101], ["Si", 0.1667, 1.0, 0.1101], ["Si", 0.3333, 0.3333, 0.1101], ["Si", 0.5, 0.6667, 0.1101], ["Si", 0.5, 0.1667, 0.1101], ["Si", 0.6667, 0.5, 0.1101], ["Si", 0.8333, 0.8333, 0.1101], ["Si", 0.6667, 1.0, 0.1101], ["Si", 0.8333, 0.3333, 0.1101], ["Si", 0.0, 0.6667, 0.1101], ["Si", 0.0, 0.1667, 0.1101], ["C", 0.1667, 0.6667, 0.1239], ["C", 0.3333, 0.0, 0.1239], ["C", 0.1667, 0.1667, 0.1239], ["C", 0.3333, 0.5, 0.1239], ["C", 0.5, 0.8333, 0.1239], ["C", 0.5, 0.3333, 0.1239], ["C", 0.6667, 0.6667, 0.1239], ["C", 0.8333, 0.0, 0.1239], ["C", 0.6667, 0.1667, 0.1239], ["C", 0.8333, 0.5, 0.1239], ["C", 0.0, 0.8333, 0.1239], ["C", 0.0, 0.3333, 0.1239], ["Si", 0.1667, 0.6667, 0.1652], ["Si", 0.3333, 0.0, 0.1652], ["Si", 0.1667, 0.1667, 0.1652], ["Si", 0.3333, 0.5, 0.1652], ["Si", 0.5, 0.8333, 0.1652], ["Si", 0.5, 0.3333, 0.1652], ["Si", 0.6667, 0.6667, 0.1652], ["Si", 0.8333, 0.0, 0.1652], ["Si", 0.6667, 0.1667, 0.1652], ["Si", 0.8333, 0.5, 0.1652], ["Si", 0.0, 0.8333, 0.1652], ["Si", 0.0, 0.3333, 0.1652], ["C", 1.0, 0.5, 0.1788], ["C", 0.1667, 0.8333, 0.1788], ["C", 0.0, 0.0, 0.1788], ["C", 0.1667, 0.3333, 0.1788], ["C", 0.3333, 0.6667, 0.1788], ["C", 0.3333, 0.1667, 0.1788], ["C", 0.5, 0.5, 0.1788], ["C", 0.6667, 0.8333, 0.1788], ["C", 0.5, 1.0, 0.1788], ["C", 0.6667, 0.3333, 0.1788], ["C", 0.8333, 0.6667, 0.1788], ["C", 0.8333, 0.1667, 0.1788], ["Si", 1.0, 0.5, 0.2202], ["Si", 0.1667, 0.8333, 0.2202], ["Si", 0.0, 0.0, 0.2202], ["Si", 0.1667, 0.3333, 0.2202], ["Si", 0.3333, 0.6667, 0.2202], ["Si", 0.3333, 0.1667, 0.2202], ["Si", 0.5, 0.5, 0.2202], ["Si", 0.6667, 0.8333, 0.2202], ["Si", 0.5, 1.0, 0.2202], ["Si", 0.6667, 0.3333, 0.2202], ["Si", 0.8333, 0.6667, 0.2202], ["Si", 0.8333, 0.1667, 0.2202], ["C", 0.1667, 0.6667, 0.234], ["C", 0.3333, 0.0, 0.234], ["C", 0.1667, 0.1667, 0.234], ["C", 0.3333, 0.5, 0.234], ["C", 0.5, 0.8333, 0.234], ["C", 0.5, 0.3333, 0.234], ["C", 0.6667, 0.6667, 0.234], ["C", 0.8333, 0.0, 0.234], ["C", 0.6667, 0.1667, 0.234], ["C", 0.8333, 0.5, 0.234], ["C", 0.0, 0.8333, 0.234], ["C", 0.0, 0.3333, 0.234], ["H", 0.1667, 0.6667, 0.2574], ["H", 0.3333, 0.0, 0.2574], ["H", 0.1667, 0.1667, 0.2574], ["H", 0.3333, 0.5, 0.2574], ["H", 0.5, 0.8333, 0.2574], ["H", 0.5, 0.3333, 0.2574], ["H", 0.6667, 0.6667, 0.2574], ["H", 0.8333, 0.0, 0.2574], ["H", 0.6667, 0.1667, 0.2574], ["H", 0.8333, 0.5, 0.2574], ["H", 0.0, 0.8333, 0.2574], ["H", 0.0, 0.3333, 0.2574], ["O", 0.1786, 0.5615, 0.8283], ["Dy", 0.182, 0.0417, 0.7257], ["Dy", 0.6866, 0.1623, 0.9333], ["Dy", 0.4853, 0.336, 0.9311], ["Dy", 0.5224, 0.6613, 0.6614], ["Dy", 0.373, 0.7372, 0.8072], ["O", 0.0095, 0.0064, 0.9619], ["Dy", 0.5501, 0.3544, 0.7307], ["O", 0.2005, 0.8367, 0.9635], ["O", 0.7227, 0.0647, 0.6933], ["O", 0.6128, 0.7769, 0.7043], ["Dy", 0.37, 0.9869, 0.6659], ["Dy", 0.7916, 0.7943, 0.9283], ["O", 0.3982, 0.0248, 0.9207], ["O", 0.4299, 0.4334, 0.8687], ["O", 0.8181, 0.1994, 0.6335], ["O", 0.6896, 0.5534, 0.913], ["O", 0.525, 0.6572, 0.7932], ["O", 0.3901, 0.1719, 0.7003], ["O", 0.1895, 0.3744, 0.9651], ["Dy", 0.0026, 0.8403, 0.6627], ["N", 0.4806, 0.4996, 0.9629], ["O", 0.0132, 0.9071, 0.765], ["O", 0.0455, 0.6706, 0.7688], ["O", 0.9883, 0.993, 0.6338], ["N", 0.1356, 0.3095, 0.6386], ["O", 0.5129, 0.0153, 0.6338], ["O", 0.3283, 0.561, 0.9197], ["O", 0.1088, 0.3351, 0.8781], ["O", 0.3447, 0.1513, 0.6346], ["Dy", 0.0364, 0.4672, 0.7888], ["N", 0.798, 0.3649, 0.7549], ["O", 0.005, 0.2723, 0.7675], ["Dy", 0.3593, 0.8084, 0.9295], ["O", 0.8438, 0.6744, 0.963], ["O", 0.9881, 0.5021, 0.6352], ["Dy", 0.9182, 0.3481, 0.8663], ["O", 0.4405, 0.8911, 0.704], ["O", 0.9117, 0.549, 0.875], ["O", 0.3413, 0.6619, 0.9683], ["O", 0.6684, 0.835, 0.9628], ["O", 0.2762, 0.0334, 0.8607], ["O", 0.6508, 0.9578, 0.7456], ["Dy", 0.2934, 0.2765, 0.6645], ["Dy", 0.2375, 0.2265, 0.8656], ["Dy", 0.898, 0.5639, 0.7284], ["O", 0.255, 0.7452, 0.8868], ["O", 0.8897, 0.3332, 0.9146], ["Dy", 0.2541, 0.7572, 0.7329], ["O", 0.0077, 0.8095, 0.9086], ["O", 0.1758, 0.8479, 0.6364], ["O", 0.4514, 0.4883, 0.7409], ["O", 0.0828, 0.0636, 0.6867], ["O", 0.4891, 0.4679, 0.636], ["O", 0.7299, 0.5902, 0.8277], ["Dy", 0.7089, 0.4243, 0.7967], ["O", 0.2135, 0.2265, 0.7516], ["O", 0.4705, 0.9693, 0.8164], ["Dy", 0.0918, 0.7777, 0.8661], ["O", 0.8567, 0.0426, 0.9118], ["Si", 0.7293, 0.9775, 0.8866], ["Dy", 0.038, 0.2449, 0.9271], ["N", 0.7357, 0.0989, 0.862], ["Dy", 0.6855, 0.7665, 0.8314], ["Dy", 0.9204, 0.1217, 0.6635], ["Dy", 0.3572, 0.0975, 0.8114], ["Dy", 0.7046, 0.1056, 0.8151], ["Dy", 0.0306, 0.1011, 0.7883], ["O", 0.2321, 0.2083, 0.9147], ["O", 0.663, 0.3279, 0.9618], ["Dy", 0.6283, 0.7072, 0.7509], ["O", 0.4788, 0.7341, 0.846], ["N", 0.8232, 0.6529, 0.6396], ["Dy", 0.8913, 0.548, 0.9269], ["O", 0.6791, 0.8471, 0.6361], ["O", 0.0083, 0.2852, 0.6998], ["O", 0.1096, 0.561, 0.7119], ["O", 0.6064, 0.2696, 0.8983], ["O", 0.1176, 0.8504, 0.8153], ["N", 0.3404, 0.6686, 0.6397], ["O", 0.7335, 0.8299, 0.8785], ["Dy", 0.2065, 0.4106, 0.7289], ["O", 0.8058, 0.9727, 0.8066], ["Dy", 0.3083, 0.5673, 0.8715], ["Dy", 0.4892, 0.0621, 0.874], ["Si", 0.6054, 0.9238, 0.7108], ["Dy", 0.1519, 0.501, 0.6648], ["Dy", 0.1831, 0.9988, 0.9338], ["O", 0.7248, 0.4444, 0.6963], ["Dy", 0.7675, 0.4331, 0.6509], ["O", 0.491, 0.2947, 0.7785], ["O", 0.8556, 0.3462, 0.8184], ["O", 0.5811, 0.9403, 0.9063], ["Si", 0.3437, 0.5218, 0.9527], ["O", 0.0086, 0.5167, 0.9636], ["O", 0.2618, 0.5885, 0.7648], ["Dy", 0.8358, 0.2038, 0.7334], ["O", 0.8513, 0.1782, 0.9644], ["O", 0.569, 0.2538, 0.8348], ["N", 0.2222, 0.2142, 0.8154], ["O", 0.7349, 0.5863, 0.7537], ["Dy", 0.6516, 0.4578, 0.8681], ["O", 0.3277, 0.4739, 0.6874], ["O", 0.2647, 0.9309, 0.7656], ["Dy", 0.368, 0.4049, 0.787], ["O", 0.3443, 0.1725, 0.9652], ["O", 0.1233, 0.8268, 0.7043], ["Si", 0.1, 0.835, 0.7805]]}, "structure_after_r2scan": {"lattice_angstrom": [[9.228, 5.328, 0.0], [-9.228, 5.328, 0.0], [0.0, 0.0, 45.738]], "sites_fractional": [["Si", 0.9958, 0.4971, 0.5998], ["Si", 0.165, 0.8323, 0.5997], ["Si", 0.9956, 0.9984, 0.5985], ["Si", 0.1581, 0.3269, 0.602], ["Si", 0.3315, 0.6656, 0.6029], ["Si", 0.3296, 0.1571, 0.5994], ["Si", 0.4956, 0.4943, 0.6002], ["Si", 0.6655, 0.8362, 0.6008], ["Si", 0.4981, 0.9971, 0.5991], ["Si", 0.6612, 0.3272, 0.5879], ["Si", 0.828, 0.669, 0.6013], ["Si", 0.8302, 0.1715, 0.5988], ["C", 0.1632, 0.6645, 0.5869], ["C", 0.331, 0.9955, 0.5849], ["C", 0.1657, 0.1643, 0.5861], ["C", 0.3294, 0.4959, 0.5874], ["C", 0.4975, 0.8312, 0.5861], ["C", 0.4941, 0.3284, 0.5851], ["C", 0.6618, 0.6649, 0.5865], ["C", 0.8308, 0.0024, 0.5856], ["C", 0.6622, 0.162, 0.5834], ["C", 0.8285, 0.4988, 0.5858], ["C", 0.997, 0.8308, 0.5858], ["C", 0.998, 0.3343, 0.5852], ["Si", 0.1669, 0.6661, 0.5451], ["Si", 0.3319, 0.9981, 0.5442], ["Si", 0.1663, 0.1662, 0.5448], ["Si", 0.3326, 0.5, 0.5456], ["Si", 0.4988, 0.832, 0.545], ["Si", 0.4977, 0.3326, 0.5429], ["Si", 0.6654, 0.6672, 0.545], ["Si", 0.833, 0.0005, 0.5445], ["Si", 0.666, 0.1645, 0.5424], ["Si", 0.8337, 0.501, 0.5433], ["Si", 0.9993, 0.833, 0.5446], ["Si", 0.001, 0.3338, 0.5445], ["C", 0.1667, 0.5, 0.5305], ["C", 0.3333, 0.8333, 0.5305], ["C", 0.1667, 1.0, 0.5305], ["C", 0.3333, 0.3333, 0.5305], ["C", 0.5, 0.6667, 0.5305], ["C", 0.5, 0.1667, 0.5305], ["C", 0.6667, 0.5, 0.5305], ["C", 0.8333, 0.8333, 0.5305], ["C", 0.6667, 1.0, 0.5305], ["C", 0.8333, 0.3333, 0.5305], ["C", 0.0, 0.6667, 0.5305], ["C", 0.0, 0.1667, 0.5305], ["Si", 0.1667, 0.5, 0.4891], ["Si", 0.3333, 0.8333, 0.4891], ["Si", 0.1667, 1.0, 0.4891], ["Si", 0.3333, 0.3333, 0.4891], ["Si", 0.5, 0.6667, 0.4891], ["Si", 0.5, 0.1667, 0.4891], ["Si", 0.6667, 0.5, 0.4891], ["Si", 0.8333, 0.8333, 0.4891], ["Si", 0.6667, 1.0, 0.4891], ["Si", 0.8333, 0.3333, 0.4891], ["Si", 0.0, 0.6667, 0.4891], ["Si", 0.0, 0.1667, 0.4891], ["C", 0.1667, 0.6667, 0.4753], ["C", 0.3333, 0.0, 0.4753], ["C", 0.1667, 0.1667, 0.4753], ["C", 0.3333, 0.5, 0.4753], ["C", 0.5, 0.8333, 0.4753], ["C", 0.5, 0.3333, 0.4753], ["C", 0.6667, 0.6667, 0.4753], ["C", 0.8333, 0.0, 0.4753], ["C", 0.6667, 0.1667, 0.4753], ["C", 0.8333, 0.5, 0.4753], ["C", 0.0, 0.8333, 0.4753], ["C", 0.0, 0.3333, 0.4753], ["Si", 0.1667, 0.6667, 0.434], ["Si", 0.3333, 0.0, 0.434], ["Si", 0.1667, 0.1667, 0.434], ["Si", 0.3333, 0.5, 0.434], ["Si", 0.5, 0.8333, 0.434], ["Si", 0.5, 0.3333, 0.434], ["Si", 0.6667, 0.6667, 0.434], ["Si", 0.8333, 0.0, 0.434], ["Si", 0.6667, 0.1667, 0.434], ["Si", 0.8333, 0.5, 0.434], ["Si", 0.0, 0.8333, 0.434], ["Si", 0.0, 0.3333, 0.434], ["C", 1.0, 0.5, 0.4204], ["C", 0.1667, 0.8333, 0.4204], ["C", 0.0, 0.0, 0.4204], ["C", 0.1667, 0.3333, 0.4204], ["C", 0.3333, 0.6667, 0.4204], ["C", 0.3333, 0.1667, 0.4204], ["C", 0.5, 0.5, 0.4204], ["C", 0.6667, 0.8333, 0.4204], ["C", 0.5, 1.0, 0.4204], ["C", 0.6667, 0.3333, 0.4204], ["C", 0.8333, 0.6667, 0.4204], ["C", 0.8333, 0.1667, 0.4204], ["Si", 1.0, 0.5, 0.379], ["Si", 0.1667, 0.8333, 0.379], ["Si", 0.0, 0.0, 0.379], ["Si", 0.1667, 0.3333, 0.379], ["Si", 0.3333, 0.6667, 0.379], ["Si", 0.3333, 0.1667, 0.379], ["Si", 0.5, 0.5, 0.379], ["Si", 0.6667, 0.8333, 0.379], ["Si", 0.5, 1.0, 0.379], ["Si", 0.6667, 0.3333, 0.379], ["Si", 0.8333, 0.6667, 0.379], ["Si", 0.8333, 0.1667, 0.379], ["C", 0.1667, 0.6667, 0.3652], ["C", 0.3333, 0.0, 0.3652], ["C", 0.1667, 0.1667, 0.3652], ["C", 0.3333, 0.5, 0.3652], ["C", 0.5, 0.8333, 0.3652], ["C", 0.5, 0.3333, 0.3652], ["C", 0.6667, 0.6667, 0.3652], ["C", 0.8333, 0.0, 0.3652], ["C", 0.6667, 0.1667, 0.3652], ["C", 0.8333, 0.5, 0.3652], ["C", 0.0, 0.8333, 0.3652], ["C", 0.0, 0.3333, 0.3652], ["H", 0.1667, 0.6667, 0.3418], ["H", 0.3333, 0.0, 0.3418], ["H", 0.1667, 0.1667, 0.3418], ["H", 0.3333, 0.5, 0.3418], ["H", 0.5, 0.8333, 0.3418], ["H", 0.5, 0.3333, 0.3418], ["H", 0.6667, 0.6667, 0.3418], ["H", 0.8333, 0.0, 0.3418], ["H", 0.6667, 0.1667, 0.3418], ["H", 0.8333, 0.5, 0.3418], ["H", 0.0, 0.8333, 0.3418], ["H", 0.0, 0.3333, 0.3418], ["Si", 0.0025, 0.5032, 0.9981], ["Si", 0.1732, 0.8314, 0.9988], ["Si", 0.0036, 0.0012, 0.9976], ["Si", 0.1709, 0.3394, 0.0015], ["Si", 0.3337, 0.6669, 0.0037], ["Si", 0.3382, 0.1717, 0.0002], ["Si", 0.5026, 0.5023, 0.9993], ["Si", 0.6718, 0.8353, 0.9978], ["Si", 0.5018, 0.0021, 0.0083], ["Si", 0.6687, 0.3359, 0.9978], ["Si", 0.8374, 0.6687, 0.9982], ["Si", 0.8424, 0.1685, 0.9993], ["C", 0.1679, 0.667, 0.0145], ["C", 0.3347, 0.0021, 0.0143], ["C", 0.1689, 0.1694, 0.0129], ["C", 0.3371, 0.5022, 0.0156], ["C", 0.504, 0.8355, 0.0139], ["C", 0.5049, 0.3362, 0.0134], ["C", 0.6703, 0.6691, 0.0128], ["C", 0.8371, 0.0005, 0.0129], ["C", 0.6717, 0.1694, 0.0125], ["C", 0.8344, 0.5003, 0.0125], ["C", 0.006, 0.8354, 0.0121], ["C", 0.003, 0.3366, 0.0136], ["Si", 0.1653, 0.6659, 0.0552], ["Si", 0.3324, 0.0, 0.0559], ["Si", 0.1664, 0.167, 0.0545], ["Si", 0.3336, 0.4996, 0.0558], ["Si", 0.5011, 0.8333, 0.056], ["Si", 0.5015, 0.3349, 0.0546], ["Si", 0.6679, 0.6671, 0.0542], ["Si", 0.8347, 0.9996, 0.0542], ["Si", 0.6681, 0.1679, 0.0554], ["Si", 0.8329, 0.5002, 0.054], ["Si", 0.0007, 0.8333, 0.0539], ["Si", 0.0007, 0.334, 0.0547], ["C", 0.1667, 0.5, 0.0687], ["C", 0.3333, 0.8333, 0.0687], ["C", 0.1667, 1.0, 0.0687], ["C", 0.3333, 0.3333, 0.0687], ["C", 0.5, 0.6667, 0.0687], ["C", 0.5, 0.1667, 0.0687], ["C", 0.6667, 0.5, 0.0687], ["C", 0.8333, 0.8333, 0.0687], ["C", 0.6667, 1.0, 0.0687], ["C", 0.8333, 0.3333, 0.0687], ["C", 0.0, 0.6667, 0.0687], ["C", 0.0, 0.1667, 0.0687], ["Si", 0.1667, 0.5, 0.1101], ["Si", 0.3333, 0.8333, 0.1101], ["Si", 0.1667, 1.0, 0.1101], ["Si", 0.3333, 0.3333, 0.1101], ["Si", 0.5, 0.6667, 0.1101], ["Si", 0.5, 0.1667, 0.1101], ["Si", 0.6667, 0.5, 0.1101], ["Si", 0.8333, 0.8333, 0.1101], ["Si", 0.6667, 1.0, 0.1101], ["Si", 0.8333, 0.3333, 0.1101], ["Si", 0.0, 0.6667, 0.1101], ["Si", 0.0, 0.1667, 0.1101], ["C", 0.1667, 0.6667, 0.1239], ["C", 0.3333, 0.0, 0.1239], ["C", 0.1667, 0.1667, 0.1239], ["C", 0.3333, 0.5, 0.1239], ["C", 0.5, 0.8333, 0.1239], ["C", 0.5, 0.3333, 0.1239], ["C", 0.6667, 0.6667, 0.1239], ["C", 0.8333, 0.0, 0.1239], ["C", 0.6667, 0.1667, 0.1239], ["C", 0.8333, 0.5, 0.1239], ["C", 0.0, 0.8333, 0.1239], ["C", 0.0, 0.3333, 0.1239], ["Si", 0.1667, 0.6667, 0.1652], ["Si", 0.3333, 0.0, 0.1652], ["Si", 0.1667, 0.1667, 0.1652], ["Si", 0.3333, 0.5, 0.1652], ["Si", 0.5, 0.8333, 0.1652], ["Si", 0.5, 0.3333, 0.1652], ["Si", 0.6667, 0.6667, 0.1652], ["Si", 0.8333, 0.0, 0.1652], ["Si", 0.6667, 0.1667, 0.1652], ["Si", 0.8333, 0.5, 0.1652], ["Si", 0.0, 0.8333, 0.1652], ["Si", 0.0, 0.3333, 0.1652], ["C", 1.0, 0.5, 0.1788], ["C", 0.1667, 0.8333, 0.1788], ["C", 0.0, 0.0, 0.1788], ["C", 0.1667, 0.3333, 0.1788], ["C", 0.3333, 0.6667, 0.1788], ["C", 0.3333, 0.1667, 0.1788], ["C", 0.5, 0.5, 0.1788], ["C", 0.6667, 0.8333, 0.1788], ["C", 0.5, 1.0, 0.1788], ["C", 0.6667, 0.3333, 0.1788], ["C", 0.8333, 0.6667, 0.1788], ["C", 0.8333, 0.1667, 0.1788], ["Si", 1.0, 0.5, 0.2202], ["Si", 0.1667, 0.8333, 0.2202], ["Si", 0.0, 0.0, 0.2202], ["Si", 0.1667, 0.3333, 0.2202], ["Si", 0.3333, 0.6667, 0.2202], ["Si", 0.3333, 0.1667, 0.2202], ["Si", 0.5, 0.5, 0.2202], ["Si", 0.6667, 0.8333, 0.2202], ["Si", 0.5, 1.0, 0.2202], ["Si", 0.6667, 0.3333, 0.2202], ["Si", 0.8333, 0.6667, 0.2202], ["Si", 0.8333, 0.1667, 0.2202], ["C", 0.1667, 0.6667, 0.234], ["C", 0.3333, 0.0, 0.234], ["C", 0.1667, 0.1667, 0.234], ["C", 0.3333, 0.5, 0.234], ["C", 0.5, 0.8333, 0.234], ["C", 0.5, 0.3333, 0.234], ["C", 0.6667, 0.6667, 0.234], ["C", 0.8333, 0.0, 0.234], ["C", 0.6667, 0.1667, 0.234], ["C", 0.8333, 0.5, 0.234], ["C", 0.0, 0.8333, 0.234], ["C", 0.0, 0.3333, 0.234], ["H", 0.1667, 0.6667, 0.2574], ["H", 0.3333, 0.0, 0.2574], ["H", 0.1667, 0.1667, 0.2574], ["H", 0.3333, 0.5, 0.2574], ["H", 0.5, 0.8333, 0.2574], ["H", 0.5, 0.3333, 0.2574], ["H", 0.6667, 0.6667, 0.2574], ["H", 0.8333, 0.0, 0.2574], ["H", 0.6667, 0.1667, 0.2574], ["H", 0.8333, 0.5, 0.2574], ["H", 0.0, 0.8333, 0.2574], ["H", 0.0, 0.3333, 0.2574], ["O", 0.18, 0.5548, 0.8283], ["Dy", 0.1843, 0.0378, 0.7257], ["Dy", 0.6921, 0.1605, 0.9316], ["Dy", 0.4831, 0.3299, 0.9312], ["Dy", 0.5125, 0.6567, 0.6616], ["Dy", 0.3752, 0.7301, 0.8067], ["O", 0.009, 0.0036, 0.9617], ["Dy", 0.5521, 0.342, 0.7307], ["O", 0.205, 0.8374, 0.9638], ["O", 0.7206, 0.0497, 0.6939], ["O", 0.6181, 0.7646, 0.7042], ["Dy", 0.3631, 0.974, 0.6664], ["Dy", 0.7875, 0.7889, 0.9285], ["O", 0.3991, 0.0203, 0.9211], ["O", 0.4267, 0.4267, 0.8685], ["O", 0.814, 0.1902, 0.6332], ["O", 0.6869, 0.5502, 0.9128], ["O", 0.52, 0.6433, 0.7934], ["O", 0.3913, 0.1633, 0.7007], ["O", 0.1876, 0.3717, 0.965], ["Dy", 0.0021, 0.8392, 0.6627], ["N", 0.479, 0.496, 0.9624], ["O", 0.0088, 0.8988, 0.7638], ["O", 0.0391, 0.6598, 0.7685], ["O", 0.9869, 0.9911, 0.634], ["N", 0.1335, 0.3076, 0.6389], ["O", 0.5115, 0.017, 0.634], ["O", 0.3226, 0.552, 0.9194], ["O", 0.1059, 0.3279, 0.878], ["O", 0.3447, 0.1522, 0.6351], ["Dy", 0.0396, 0.4646, 0.7897], ["N", 0.773, 0.3417, 0.7513], ["O", 0.9948, 0.2645, 0.769], ["Dy", 0.3535, 0.8007, 0.9283], ["O", 0.8411, 0.6717, 0.9628], ["O", 0.9716, 0.4917, 0.6356], ["Dy", 0.9169, 0.3442, 0.866], ["O", 0.4383, 0.8698, 0.7026], ["O", 0.9079, 0.5436, 0.8751], ["O", 0.3419, 0.6601, 0.9678], ["O", 0.6653, 0.8359, 0.9626], ["O", 0.2718, 0.0249, 0.8608], ["O", 0.6406, 0.939, 0.7459], ["Dy", 0.285, 0.2692, 0.6651], ["Dy", 0.2348, 0.2202, 0.8653], ["Dy", 0.8911, 0.547, 0.7284], ["O", 0.2475, 0.7349, 0.8866], ["O", 0.891, 0.3319, 0.914], ["Dy", 0.2525, 0.7513, 0.7325], ["O", 0.0047, 0.803, 0.9089], ["O", 0.1722, 0.8476, 0.636], ["O", 0.4489, 0.4749, 0.7403], ["O", 0.0858, 0.0627, 0.6869], ["O", 0.4962, 0.4677, 0.6363], ["O", 0.7281, 0.581, 0.8275], ["Dy", 0.7031, 0.415, 0.7962], ["O", 0.2038, 0.2194, 0.7517], ["O", 0.4687, 0.9616, 0.8163], ["Dy", 0.0868, 0.7716, 0.8661], ["O", 0.8488, 0.0401, 0.9124], ["Si", 0.7263, 0.9722, 0.8862], ["Dy", 0.0382, 0.2419, 0.9269], ["N", 0.7349, 0.0965, 0.862], ["Dy", 0.6836, 0.7574, 0.8309], ["Dy", 0.9152, 0.1165, 0.6634], ["Dy", 0.3521, 0.0869, 0.8117], ["Dy", 0.7025, 0.0994, 0.815], ["Dy", 0.0259, 0.092, 0.7878], ["O", 0.2314, 0.2043, 0.9146], ["O", 0.6611, 0.3218, 0.9614], ["Dy", 0.623, 0.6901, 0.7509], ["O", 0.4779, 0.7268, 0.8458], ["N", 0.8241, 0.6567, 0.6384], ["Dy", 0.8892, 0.5463, 0.9266], ["O", 0.6715, 0.8399, 0.6361], ["O", 0.002, 0.2761, 0.7005], ["O", 0.1013, 0.5529, 0.7125], ["O", 0.6064, 0.2652, 0.8982], ["O", 0.1097, 0.8417, 0.8148], ["N", 0.331, 0.6642, 0.6399], ["O", 0.7371, 0.8286, 0.8778], ["Dy", 0.2014, 0.4053, 0.7286], ["O", 0.8011, 0.9648, 0.8068], ["Dy", 0.3062, 0.5593, 0.8711], ["Dy", 0.4875, 0.0581, 0.8737], ["Si", 0.6033, 0.9073, 0.7109], ["Dy", 0.1413, 0.4952, 0.6645], ["Dy", 0.182, 0.9949, 0.9339], ["O", 0.7222, 0.4581, 0.6947], ["Dy", 0.7444, 0.4388, 0.6498], ["O", 0.4834, 0.2807, 0.7787], ["O", 0.8509, 0.3418, 0.8178], ["O", 0.5747, 0.9306, 0.9051], ["Si", 0.3419, 0.5181, 0.9526], ["O", 0.0073, 0.5154, 0.9633], ["O", 0.26, 0.5812, 0.7645], ["Dy", 0.8299, 0.1862, 0.7342], ["O", 0.8506, 0.1767, 0.9642], ["O", 0.5618, 0.2446, 0.8355], ["N", 0.2162, 0.2045, 0.8154], ["O", 0.733, 0.5732, 0.7557], ["Dy", 0.6491, 0.4512, 0.868], ["O", 0.3198, 0.4701, 0.6873], ["O", 0.2587, 0.9201, 0.7652], ["Dy", 0.3616, 0.3908, 0.7861], ["O", 0.343, 0.1664, 0.9653], ["O", 0.1423, 0.8338, 0.7016], ["Si", 0.0932, 0.8252, 0.7799]]}, "definitions": "The barrier for holes is the channel's valence edge less the insulator's, and that for electrons is the insulator's conduction edge less the channel's. By our own rule, the glass's valence edge passes over one filled level for every 20 anions, which in oxides usually puts it 0.2 to 0.7 eV under the highest, and with nitrogen can put it further. Its conduction edge passes over up to as many empty levels that are spread over fewer than ten atoms.", "run_times": ["r²SCAN and HSE06 on the channel's crystal in our DFT code (8 atoms): 8 s on 16 vCPUs (Intel Xeon).", "melt, quench and vibrations of the glass with PET-MAD, 6 runs (99 atoms): 1,351 to 1,722 s each on 4 vCPUs (AMD EPYC).", "r²SCAN relaxation of the glass in our DFT code, 6 runs (99 atoms): 320 to 994 s each on 16 vCPUs (Intel Xeon).", "levels of the glass in our DFT code, once with HSE06 and twice with dielectric-dependent PBE0, 6 runs (99 atoms): 494 to 2,097 s each on 16 vCPUs (Intel Xeon).", "melt and quench of the insulator on the channel with PET-MAD, 10 runs (276 atoms): 872 to 1,793 s each on 16 vCPUs (AMD EPYC, Intel Xeon).", "r²SCAN relaxation of the stack in our DFT code, 10 runs (372 atoms): 273 to 887 s each on 16 vCPUs (AMD EPYC, Intel Xeon)."]}